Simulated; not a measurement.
{"formula": "CeRu4Sb12", "space_group": "Im-3", "property": "relaxed structure and ground state", "method": {"name": "B3LYP", "program": "dft", "in_general": "The crystal is relaxed with density functional theory in a plane-wave PAW code, using B3LYP, a hybrid functional that was fitted to molecules, with a fifth of exact exchange, with spin. DFT starts from a learned potential's guess (PET-MAD or PET-OMat) where that lies near the starting structure, and from the starting structure too where the guess goes far. A few collinear magnetic orders are tried wherever a moment survives, and the relaxation keeps the starting symmetry unless such an order lowers it. All this is at 0 K, for perfectly ordered crystals, without zero-point energy, spin–orbit coupling, a Hubbard U or long-range dispersion forces. Here r²SCAN relaxes each crystal first and searches its magnetic orders. B3LYP then relaxes it again on a coarser k-mesh, and its energy is corrected to the usual mesh by the change that r²SCAN shows between the two. In HSE06, where we tested it, that leaves an error of about 2 meV per atom in an insulator, and up to 20 in a metal. Where both functionals give a crystal no moments and a gap of over 0.15 eV, and r²SCAN shows that the coarser mesh displaces its structure, that is corrected in the same way."}, "notes": ["Ce's 4f electrons are in the valence. Functionals often place such levels poorly, and we haven't tested B3LYP on them.", "Elemental Ce has several states of the f electrons in B3LYP, and we haven't checked that the lowest is found. So a formation energy is less sure than usual."], "caution": "Some of these results are doubtful; see the notes after them.", "values": {"volume_Å3_per_atom": 24.77, "density_g_per_cm3": 7.91, "band_gap_eV": 0.0, "magnetic_order": "antiferromagnetic", "net_spin_moment_μB_per_formula_unit": 0.0, "largest_atomic_spin_moment_μB": 1.03}, "structure": {"cell": {"a": 9.443}, "sites": [["Ce", "2a", 0, 0, 0], ["Ru", "8c", 0.25, 0.25, 0.25], ["Sb", "24g", 0, 0.1572, 0.3408]], "relaxed_in": "B3LYP", "starting_structure": "a calculated one from the Materials Project", "before_relaxation": {"space_group": "Im-3", "cell": {"a": 9.377}, "sites": [["Ce", "2a", 0, 0, 0], ["Ru", "8c", 0.25, 0.25, 0.25], ["Sb", "24g", 0, 0.158, 0.3383]]}}, "notes_on_the_results": {"notes": ["Relaxed CeRu₄Sb₁₂: space group Im-3, 17 atoms in the primitive cell, 24.77 Å³ per atom, 7.91 g/cm³", "Neighbours: Ce has 12 Sb at 3.54 Å [distorted icosahedron]. Ru has 6 Sb at 2.66 Å [octahedron, angles 84 to 96°]. Sb has 2 Ru at 2.66 Å (125° apart), 2 Sb at 2.97 and 3.01 Å and 1 Ce at 3.54 Å.", "Elemental Sb couldn't be calculated in B3LYP, so there is no formation energy.", "Magnetism: antiferromagnetic, with no net moment. Spins are opposed in all of the Ce–Ce pairs at 8.18 Å and in none at 9.44 Å. The spins form alternating (100) layers, 4.7 Å apart. The moments within atomic spheres, whose radii are about 0.4 of each atom's shortest bond and so grow with it, are Ce ±1.03 μB. r²SCAN searched the magnetic orders from four collinear starts, and its best with opposed spins was then relaxed in B3LYP too. In B3LYP that lies 2.4 meV per Ce above parallel spins, give or take 850 on these k-meshes, which is too little to rank them. In r²SCAN itself, the best order with opposed spins lies 11.5 meV per Ce below parallel spins.", "This state shifts atoms by up to 0.01 Å, which is averaged out in the structure above.", "B3LYP began from r²SCAN's result, and ran on a coarser k-mesh. r²SCAN doesn't end in one state on that mesh and on the usual one, so it can't correct the energy for that mesh, which may leave it off by up to 50 meV per atom.", "r²SCAN had relaxed the crystal to 23.87 Å³ per atom.", "Band gap (B3LYP): none, so it is a metal."]}, "run_times": {"this_calculation": ["r²SCAN single point, 5 runs (17 atoms): from 35 s (5×5×5 k-mesh, light settings) to 4.6 min (3×3×3 k-mesh, spin-polarised) on 4 vCPUs, summing to 13 min.", "r²SCAN single point, 7 runs (spin-polarised): from 44 s (34 atoms, 54 k-points, light settings) to 9.3 min (34 atoms, 64 k-points, light settings) on 16 vCPUs, summing to 29 min.", "r²SCAN single point (34 atoms, 108 k-points, spin-polarised): 22 min on 32 vCPUs (AMD EPYC).", "r²SCAN relaxation (17 atoms, 5×5×5 k-mesh, spin-polarised, 5 steps): 3.0 min on 16 vCPUs (Intel Xeon).", "B3LYP single point, with its SCF unconverged, 2 runs (34 atoms, 4 k-points, spin-polarised): 2.3 to 4.5 min each on 32 vCPUs (AMD EPYC).", "PBEsol+U single point, 4 runs (spin-polarised): from 14 s to 81 s (both of those: 17 atoms, 2×2×2 k-mesh) on 4 vCPUs (AMD EPYC), summing to 3.4 min.", "PBEsol+U single point (34 atoms, 4 k-points, spin-polarised): 61 s on 16 vCPUs (Intel Xeon).", "PBEsol+U search for the lowest filling of the orbitals (34 atoms, 4 k-points, spin-polarised, light settings): 2.8 min on 16 vCPUs (AMD EPYC).", "PBEsol+U search for the lowest filling of the orbitals (17 atoms, 2×2×2 k-mesh, spin-polarised, light settings): 1.7 min on 4 vCPUs (AMD EPYC).", "B3LYP single point (34 atoms, 4 k-points, spin-polarised): 8.0 min on 32 vCPUs (AMD EPYC).", "B3LYP single point, 2 runs (17 atoms, 2×2×2 k-mesh, spin-polarised): 3.4 to 9.0 min each on 16 vCPUs.", "B3LYP relaxation (17 atoms, 2×2×2 k-mesh, spin-polarised, 5 steps): 11 min on 16 vCPUs (Intel Xeon).", "B3LYP relaxation (34 atoms, 4 k-points, spin-polarised, 5 steps): 30 min on 32 vCPUs (AMD EPYC).", "r²SCAN single point, with its SCF unconverged (34 atoms, 108 k-points, spin-polarised): 30 min on 16 vCPUs (Intel Xeon).", "r²SCAN single point, with its SCF unconverged (34 atoms, 4 k-points, spin-polarised): 5.9 min on 4 vCPUs (AMD EPYC).", "Together these used 61 vCPU-hours."]}}